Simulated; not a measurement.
{"formula": "MnAu2F8", "space_group": "P-1", "property": "effective masses", "method": {"name": "r²SCAN+U+rVV10 without spin–orbit coupling or phonons, as the bare bands' conductivity masses, averaged over each edge's carriers at 300 K", "program": "The DFT code and BoltzTraP2 26.3.1"}, "notes": ["A carrier's mass is the harmonic mean over directions.", "The distance to the next band is the least at one k-point, among the states within 0.1 eV of the edge.", "Spin–orbit coupling on its heavy atoms can change the masses markedly.", "The moments are held in their order, which a real crystal may have lost at 300 K. Another order, even of nearly the same energy, can halve or double a heavy mass.", "Values are capped at 50 mₑ. A heavier mass is only rough, and the interpolation's noise can make it far too light.", "These masses can depend strongly on the U, and with the same U two codes differed by a quarter in one of our tests. Real carriers in such a crystal may hop as small polarons, which are left out.", "The remaining notes are on the crystal's structure and ground state.", "A non-collinear magnetic order, of which none was calculated, may be lower.", "In our tests on five chlorides and bromides, the gap in r²SCAN with a U was up to 1.5 eV too narrow. We have tested no fluoride, whose gap may be several eV too narrow.", "r²SCAN+U+rVV10 can choose the wrong magnetic order, or give one to a crystal that really has none."], "caution": "Some of these results are doubtful; see the notes after them.", "values": {"electron_mass_mₑ": 3.6, "electron_masses_by_direction_mₑ": {"at 5° from [01−1]": 1.6, "at 3° from a": 5.4, "at 7° from [1−1−1]": "over 50"}, "electron_mass_within_layers_mₑ": 2.4, "electron_density_of_states_mass_mₑ": 6.4, "effective_density_of_conduction_states_at_300_K_per_cm3": 4.1e+20, "distance_to_the_next_conduction_band_of_its_spin_eV": 0.08, "hole_mass_mₑ": 12, "hole_masses_by_direction_mₑ": {"at 5° from [01−1]": 5.3, "at 13° from a": 15, "at 6° from [1−1−1]": "over 50"}, "hole_mass_within_layers_mₑ": 7.9, "hole_density_of_states_mass_mₑ": 13, "effective_density_of_valence_states_at_300_K_per_cm3": 1.2e+21, "distance_to_the_next_valence_band_of_its_spin_eV": 0.33}, "structure": {"cell": {"a": 4.613, "b": 6.176, "c": 6.18, "alpha": 91.98, "beta": 77.57, "gamma": 64.7}, "sites": [["Mn", "1a", 0, 0, 0], ["Au", "2i", 0.4496, 0.3268, 0.6813], ["F", "2i", -0.0163, 0.7945, 0.7981], ["F", "2i", 0.2246, 0.1116, 0.729], ["F", "2i", 0.3265, 0.4519, 0.3971], ["F", "2i", 0.4201, 0.7507, 0.0311]], "relaxed_in": "r²SCAN+U+rVV10 (U = 1.7 eV on Mn)", "starting_structure": "a calculated one from the Alexandria database"}, "ground_state": {"method": "r²SCAN+U+rVV10", "program": "dft", "energy_above_hull_meV_per_atom": 78, "magnetic_order": "antiferromagnetic"}, "notes_on_the_results": {"notes": ["Electrons: 1.56 mₑ at 5° from [01−1], 5.41 at 3° from a and 440 at 7° from [1−1−1], with a harmonic mean of 3.63. Within the layers the mass runs from 1.56 mₑ at 5° from [01−1] to 5.41 at 3° from a, with a harmonic mean of 2.42. Their density-of-states mass, with all bands and valleys, is 6.39 mₑ. At the edge's own wavevector, the next band of its spin lies 0.30 eV higher. Among the states within 0.1 eV of the edge, that vertical distance falls to about 0.08 eV.", "Holes: 5.31 mₑ at 5° from [01−1], 15.3 at 13° from a and 380 at 6° from [1−1−1], with a harmonic mean of 11.7. Within the layers the mass runs from 5.31 mₑ at 5° from [01−1] to 15.3 at 13° from a, with a harmonic mean of 7.88. Their density-of-states mass, with all bands and valleys, is 13.0 mₑ. At the edge's own wavevector, the next band of its spin lies 0.61 eV lower. Among the states within 0.1 eV of the edge, that vertical distance falls to about 0.33 eV.", "HSE06 puts a band edge in another valley, so the masses may differ from these.", "The gap of these bands, 0.60 eV, is well under HSE06's, 1.30, but HSE06 can overstate the gaps of such compounds, so either may be the nearer.", "The magnetic cell is twice as large as the crystal's primitive cell. That folds the bands, so the next band can be the same one, brought from another wavevector.", "The remaining notes are on the crystal's structure and ground state.", "Another structure of this formula, one built by analogy with a form of NiAu₂F₈, in space group P2_1/c, lies 58 meV per atom below the crystal."], "on_the_method": {"known_error": "We have no test on magnets or on bands as narrow as its electrons' and holes', whose masses depend strongly on the functional and the U, and whose real carriers often hop as small polarons."}}, "run_times": {"this_property": ["r²SCAN+U+rVV10 single point with band energies, 5 runs (22 atoms, 308 k-points, spin-polarised): from 57 s (bands at 98 k-points) to 79 s (bands at 320 k-points) on 16 vCPUs (AMD EPYC), summing to 6.0 min.", "BoltzTraP2, band interpolation and Boltzmann transport (22 atoms, 8 bands, 638 irreducible k-points): 9 s on 4 vCPUs (AMD EPYC).", "Together these used 96 vCPU-minutes."]}}